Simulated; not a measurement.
{"formula": "Ti5NiGa4", "space_group": "P4/mmm", "property": "magnetic ground state among collinear orders", "method": {"name": "r²SCAN", "program": "dft", "known_error": "On metals of V to Ni other than oxides and halides in our tests, it told rightly whether a magnet has a net moment or is an antiferromagnet in 82 of 96, made strong magnets' net moments 14% too large on average, and gave moments to 13 of 22 that have no magnetic order. Its competing phases and elements may have used any of our builds. Put on one zero, their energies agreed within 0.13 meV per atom in nine of ten, but about one magnetic run in fifty ended in another state."}, "notes": ["The moments are spins alone, and a site's is that within a sphere whose radius is about 0.4 of its atom's shortest bond.", "A label such as Ti2 counts that element's sites, in the structure's order.", "The polarisation is averaged over about 0.1 eV.", "Moments that are too large can reverse the polarisation's sign, as they do in iron.", "In our tests r²SCAN made most magnetic metals' net moments too large, a few by over half. A weak moment can be several times too large, and even a large one may not be real."], "caution": "Some of these results are doubtful; see the notes after them.", "values": {"magnetic_order": "ferromagnetic", "kind_of_order_is_decided_in_this_method": false, "net_moment_μB_per_formula_unit": 1.42, "magnetisation_T": 0.11, "site_moments_μB": {"Ti2": -0.04, "Ti3": 0.45, "Ni": 0.44}, "spin_polarisation_at_fermi_level_percent": 12, "list_of_orders": [{"order": "spins opposed in none of the Ni–Ti3 pairs at 2.62 Å, none of the Ti3–Ti3 pairs at 2.78 Å, none at 3.93 Å and all at 15.95 Å", "energy_meV_per_magnetic_atom": -0.1}, {"order": "parallel spins", "energy_meV_per_magnetic_atom": 0}, {"order": "spins opposed in half of the Ni–Ti3 pairs at 2.62 Å, none of the Ti3–Ti3 pairs at 2.78 Å, none at 3.93 Å and all at 15.95 Å (0.2 μB on Ni)", "energy_meV_per_magnetic_atom": 3.0}]}, "structure": {"cell": {"a": 2.785, "c": 19.37}, "sites": [["Ti", "1a", 0, 0, 0], ["Ti", "2g", 0, 0, 0.2047], ["Ti", "2g", 0, 0, 0.411], ["Ni", "1d", 0.5, 0.5, 0.5], ["Ga", "2h", 0.5, 0.5, 0.1024], ["Ga", "2h", 0.5, 0.5, 0.3072]], "relaxed_in": "r²SCAN", "starting_structure": "a calculated one from the Alexandria database"}, "ground_state": {"method": "r²SCAN", "program": "dft", "energy_above_hull_meV_per_atom": 49}, "notes_on_the_results": {"notes": ["By their coarse meshes of k-points, the list's energies can be several meV off.", "The magnetic order is undecided, since the lowest states are too close to rank with confidence. One of them has opposed spins and no net moment, and the values are for another. DFT often gives a metal weak moments that the real one lacks, so this one's may not be real.", "No state is clearly lower than this one, of those found from 15 collinear starts. The list's distances and energies, per magnetic atom, are from rougher runs with fewer k-points, on the structure relaxed from parallel spins. With the two compared states relaxed and with the full k-points, the best other state lies 0.1 meV per magnetic atom lower. That is so slight that parallel spins are shown by convention. The list leaves out further states, from +7.9 up. The atoms that count as magnetic here are 2/5 of the Ti and all of the Ni."]}}